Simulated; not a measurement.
{"formula": "MgNbRuIr", "space_group": "F-43m", "property": "phonon-limited electrical resistivity", "method": {"name": "An attempt at harmonic phonons and their coupling to the electrons by linear response in r²SCAN, without spin–orbit coupling, and then at the Boltzmann equation, whose result our own script scales to the converged plasma energy", "program": "dft"}, "notes": ["The DFT code relaxed the crystal again in r²SCAN, where its volume is the same. Linear response gave its harmonic phonons and their coupling to the electrons, on a mesh that stands for a supercell 13 Å wide. The electrons' smearing of 0.4 eV, with which the phonons were calculated, can hide a weak charge-density wave. For the sums over the Fermi surface, the phonons and their coupling were interpolated onto a much denser mesh.", "Spin–orbit coupling is left out, which may matter with Ir."], "caution": "Some of these results are doubtful; see the notes after them.", "values": {"resistivity_300K_microohm_cm": null}, "structure": {"cell": {"a": 6.244}, "sites": [["Mg", "4a", 0, 0, 0], ["Nb", "4b", 0.5, 0.5, 0.5], ["Ru", "4c", 0.25, 0.25, 0.25], ["Ir", "4d", 0.75, 0.75, 0.75]], "relaxed_in": "r²SCAN", "starting_structure": "a calculated one from the Open Quantum Materials Database"}, "ground_state": {"method": "r²SCAN", "program": "dft", "energy_above_hull_meV_per_atom": 0, "magnetic_order": "none"}, "notes_on_the_results": {"notes": ["No value is given. It is a semimetal or a poor metal, with a plasma energy of 1.0 eV in r²SCAN, whose few carriers depend too much on the functional and the mesh.", "The run's numbers follow all the same. They may be far off.", "By the Boltzmann equation, phonons give a perfect crystal 12.1 μΩ cm at 300 K.", "Carriers, in r²SCAN: a plasma energy of 1.05 eV, 0.02 states per eV per atom at the Fermi level, and a root mean square speed of 0.57 × 10⁶ m/s.", "Scattering: λ = 0.01, and λ_tr = 0.01 with each collision counted by how much it turns the current. Half of λ_tr comes from phonons under 22.6 meV. The lifetime, by Drude's formula, is 369 fs.", "In μΩ cm, the resistivity is 1207 λ_tr over the square of the plasma energy in eV, times 0.94 for how fully 300 K excites the phonons, and times 0.90 for the rest: the current favours the states that scatter least, and the bands change within kT of the Fermi level. With only the temperature and the phonons' excitation changed, as in Ziman's formula, it rises by 0.377% per K at 300 K, and falls to 1.48 μΩ cm at 77 K, where that formula errs high. Half of the resistivity at 77 K comes from phonons under 20.0 meV.", "The mean free path, weighted by the current, is 270 nm. A square wire 8 nm wide along an edge of the cubic cell would have 198 μΩ cm, if its walls scatter every electron diffusely. Wires in other directions may differ: in our two tests on cubic metals, they gave up to 7% more in NiAl, and about twice as much in ReO₃.", "By Drude's formula, the resistivity is scaled from the plasma energy on the Fermi surface's mesh to the converged one. The mean free path isn't scaled, and its change with the mesh isn't given. With an eighth of the points on the mesh for the Fermi surface, the resistivity comes out 3% higher, and the wire's differs by 3%. The full mesh's density of states is within 3% of the converged one. The phonons' own mesh wasn't refined. The phonons were calculated directly at none of the wavevectors that would double the primitive cell, so an instability there could be missed.", "The remaining notes are on the crystal's structure and ground state.", "Spin–orbit coupling takes the ground state's density of states at the Fermi level from 0.03 to 0.00 per eV per atom."], "on_the_method": {"known_error": "In our tests it gave 0.35 to 1.6 times the measured resistivities of 37 compounds, and typically 0.85 times. Those runs had passed the checks that this one failed."}}, "run_times": {"this_property": ["r²SCAN single point (4 atoms, 5×5×5 k-mesh): 4 s on 4 vCPUs (Intel Xeon).", "r²SCAN relaxation, 3 runs (4 atoms, 2 steps): from 5 s (7×7×7 k-mesh) to 9 s (15×15×15 k-mesh) on 4 vCPUs (Intel Xeon), summing to 20 s.", "r²SCAN DFPT electron–phonon coupling with its ground state, Boltzmann resistivity and Eliashberg equations (4 atoms, 9×9×9 k-mesh, 3×3×3 q-mesh, 22×22×22 fine k- and q-mesh): 9.1 min on 32 vCPUs (Intel Xeon).", "Together these used 4.9 vCPU-hours."]}}